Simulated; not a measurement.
{"formula": "TlDyS2", "space_group": "R-3m", "property": "Seebeck coefficient against doping and temperature", "of": {"carriers": "electrons"}, "method": {"name": "Boltzmann equation at a constant relaxation time, on HSE06's bands without spin–orbit coupling", "program": "Our DFT code and BoltzTraP2 26.3.1", "known_error": "In our only tests with gaps over 1 eV in r²SCAN, on three oxides and TiCoSb, whose gaps reach 2.2 eV, it fell short of all 14 measured coefficients, typically by a third. Those tests were with spin–orbit coupling. Our tests had bands that were fitted to HSE06's levels at fewer k-points."}, "notes": ["Each mass is that of one parabolic band with as many electrons and the same conductivity or Seebeck coefficient.", "The values without an axis are for grains of all orientations side by side.", "While one sign of carrier conducts, the coefficient depends on how the relaxation time changes with energy, and not on its length. The second set of values has scattering in proportion to the density of states, which in doped crystals missed measurements by more, nearly always falling short, and sometimes had the wrong sign.", "Doping only moves the Fermi level in the static crystal's bands, which is crude at 10²¹ per cm³. Phonon drag and polarons are left out, and whether the crystal can be so doped or so heated isn't calculated.", "The remaining notes are on the crystal's structure and ground state.", "Dy is calculated as trivalent, with its 4f electrons held in the core, so their moment and levels are left out. Its PAW file is pslibrary's, regenerated with an added f projector that was set by agreement with VASP.", "The gap in r²SCAN+rVV10 is typically 20 to 30% too narrow, by our tests.", "With spin–orbit coupling a gap in r²SCAN+rVV10 is usually too narrow, so it needn't be nearer the real one than the gap without.", "The ground state's values with spin–orbit coupling are our DFT code's without it, plus the changes that VASP finds in r²SCAN, since our DFT code can't add it with our PAW files that hold 4f electrons in the core."], "caution": "Some of these results are doubtful; see the notes after them.", "values": {"net_doping_per_cm3": [1e+18, 1e+19, 1e+20, 1e+21], "seebeck_coefficient_microvolt_per_K": {"300 K": [-594, -396, -204, -58], "600 K": [-679, -481, -285, -118], "900 K": [-737, -539, -342, -165]}, "seebeck_coefficient_with_scattering_by_density_of_states_microvolt_per_K": {"300 K": [-563, -366, -176, -31], "600 K": [-637, -439, -243, -61], "900 K": [-678, -480, -282, -96]}, "seebeck_coefficient_by_axis_microvolt_per_K": {"a": {"300 K": [-602, -404, -211, -66], "600 K": [-693, -495, -299, -136], "900 K": [-758, -560, -364, -186]}, "c": {"300 K": [-585, -387, -195, -45], "600 K": [-660, -461, -265, -84], "900 K": [-701, -503, -305, -118]}}, "conductivity_over_relaxation_time_1e18_per_ohm_m_s": {"300 K": [0.03, 0.3, 3.1, 34], "600 K": [0.032, 0.32, 3.2, 33], "900 K": [0.032, 0.32, 3.2, 32]}, "conductivity_over_relaxation_time_by_axis_1e18_per_ohm_m_s": {"a": {"300 K": [0.024, 0.24, 2.5, 31], "600 K": [0.028, 0.28, 2.8, 32], "900 K": [0.03, 0.3, 3.0, 33]}, "c": {"300 K": [0.043, 0.43, 4.3, 39], "600 K": [0.041, 0.41, 4.0, 35], "900 K": [0.036, 0.36, 3.5, 30]}}, "fermi_level_above_the_conduction_band_bottom_eV": {"300 K": [-0.11, -0.05, 0.02, 0.18], "600 K": [-0.28, -0.16, -0.03, 0.16], "900 K": [-0.47, -0.29, -0.1, 0.13]}, "conductivity_mass_in_electron_masses": {"300 K": [0.93, 0.92, 0.91, 0.84], "600 K": [0.88, 0.88, 0.87, 0.86], "900 K": [0.88, 0.88, 0.88, 0.89]}, "seebeck_mass_in_electron_masses": {"300 K": [2.2, 2.2, 2.1, 2.0], "600 K": [2.1, 2.1, 2.1, 2.2], "900 K": [2.2, 2.2, 2.2, 2.3]}, "highest_power_factor_over_relaxation_time_1e10_W_per_m_K2_s": {"300 K": 14, "600 K": 45, "900 K": 86}, "doping_at_that_power_factor_per_cm3": {"300 K": 2e+20, "600 K": 1e+21, "900 K": 1e+21}, "seebeck_coefficient_at_that_power_factor_microvolt_per_K": {"300 K": -137, "600 K": -118, "900 K": -165}, "gap_of_these_bands_eV": 2.05}, "structure": {"cell": {"a": 3.984, "c": 22.374}, "sites": [["Tl", "3a", 0, 0, 0], ["Dy", "3b", 0, 0, 0.5], ["S", "6c", 0, 0, 0.2333]], "relaxed_in": "r²SCAN+rVV10", "starting_structure": "a calculated one from the Materials Project"}, "ground_state": {"method": "r²SCAN+rVV10", "program": "our DFT code", "energy_above_hull_meV_per_atom": 0, "magnetic_order_without_4f_moments": "none"}, "notes_on_the_results": {"notes": ["HSE06's levels were calculated at every k-point. A rough fit to them, from r²SCAN's bands, served only to choose the first of those k-points.", "The bands have a gap of 2.05 eV, against a gap of 1.77 eV in r²SCAN. The 4f electrons of Dy are held in the core. That leaves out their moments, which would scatter the carriers, and their levels, which may lie in the gap and trap them.", "Within 0.3 eV of their bottom, the conduction bands have minima at the zone-boundary point k = (0, 0.5, 1) (3 valleys) and at the zone-boundary point k = (0, 0.5, 1) (3 valleys, 0.25 eV higher). Here k is in the reciprocal axes of the conventional cell. Valleys with a barrier of under 15 meV between them count as one. Where two bands cross, the interpolation can make the crossing look like a valley.", "These bands leave out spin–orbit coupling, which our DFT code can't give with the PAW files that we made to hold 4f in the core. It would change the coefficient wherever it splits or moves a band's edge. In VASP's r²SCAN, the bands have a gap of 1.66 eV with it, and a gap of 1.78 eV without.", "The sums count the calculated bands' states within 1.2 eV of the band edges, with BoltzTraP2's limit on the Fermi function's argument (fd._FD_XMAX) set to 60. For the second set, our script finds the mean squared velocity at each energy in bins of 0.005 meV, on up to eight randomly shifted k-meshes.", "BoltzTraP2 interpolated the bands from 223 k-points that symmetry leaves distinct, and misses further points near the edges by about 1 meV. As a check, the sums were repeated with those further points in the interpolation, with other random shifts. That changes the given tables of Seebeck coefficients and conductivities by 1% or less, with a coefficient's size taken as at least 86 μV/K and at most 500.", "The highest power factor is sought among the dopings of 10¹⁷ to 10²¹ per cm³ that give the coefficient the carriers' own sign, and leave the Fermi level within 0.5 eV of the gap. At 600 and 900 K it is still rising at one of those limits.", "The remaining notes are on the crystal's structure and ground state.", "The ground state's band edges weren't searched for again with spin–orbit coupling, so its gap with that may be too wide."]}, "run_times": {"this_property": ["Our DFT code, r²SCAN single point, 2 runs (4 atoms): 4 s (100 k-points) and 6 s (400 k-points) on 4 vCPUs (Intel Xeon).", "Our DFT code, r²SCAN single point with band energies, 10 runs (4 atoms, 100 k-points): from 3 s (bands at 19 k-points) to 13 s (bands at 176 k-points) on 4 vCPUs, summing to 66 s.", "Gaussian-process model of a hybrid's correction to the bands, 3 runs: 1 to 2 s each on 4 vCPUs (AMD EPYC), summing to 4 s.", "Our DFT code, HSE06 single point with band energies, 3 runs (4 atoms, 50 k-points, light settings): from 53 s (bands at 20 k-points) to 15 min (bands at 268 k-points) on 16 vCPUs (Intel Xeon), summing to 17 min.", "BoltzTraP2, band interpolation and Boltzmann transport, 2 runs (4 atoms, 3 bands): 26 s (223 irreducible k-points) and 26 s (263 irreducible k-points) on 4 vCPUs (AMD EPYC).", "BoltzTraP2, band interpolation and search for valleys (4 atoms, 3 bands, 223 irreducible k-points): 18 s on 4 vCPUs (AMD EPYC).", "Together these used 4.8 vCPU-hours."]}}